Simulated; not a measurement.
{"material": "amorphous HfO₂", "defect": "interstitial Zn", "method": "These results are calculated by density functional theory, in the hybrid HSE06 unless a key names another functional. The film is modelled by 6 periodic cells, with no surface, which were chosen from 12 for a low energy and a wide gap. First the learned potential PET-MAD-S 1.6 quenched them from the melt at about 70 K/ps, with springs to keep hot anions from pairing. r²SCAN then aged each by keeping whichever of over 100 local disturbances lowered it, and r²SCAN+rVV10 relaxed it to zero stress. Plain r²SCAN then relaxed its atoms once more. Each site is a random hollow of a cell. The film only relaxes about the defect, and isn't melted or annealed with it, so an impurity that was there during growth may be bonded otherwise. The search can move the defect by a bond or more, and to another place at each charge. Our plane-wave PAW DFT code relaxed each charge at fixed volume and spin, first in r²SCAN (500 eV) from distorted starts and from the neighbouring charges' structures, and then in HSE06 (450 eV) from the best of those, at Γ. Spin–orbit coupling and zero-point motion are left out. Charged cells have Kumagai and Oba's correction, and vertical levels that of Gake et al., both in our own code, with the film's dielectric constants from perturbation theory in r²SCAN, at Γ in one to three of its cells.", "known_error": "In our tests, mostly on vacancies, H and main-group guests in oxides and nitrides, a site's thermodynamic level in HSE06 moved by 0.05 eV in VASP at the same structures (root mean square), by 0.2 in a cell four times as large, and by 0.2 with 60% more starts, which moved a mean of six sites by 0.1. Most hardly moved, and a few by 1 eV or more. Those starts moved HSE06's vertical levels by 0.4 eV, and formation energies in both HSE06 and r²SCAN by 0.2, apart from two sites in Si₃N₄. Where we compared them, HSE06's gaps of such cells lay from about 1.5 eV under measured ones (SiO₂ and AlN) to about 1 over (Nb₂O₅), so whether a level near an edge is in a real film's gap isn't settled.", "check_against_measurements": "In HSE06, eleven vertical levels in amorphous oxides were 0.9 eV from measured absorption, photoemission and detrapping energies (root mean square), which misses our bar of 0.6, though an absorption also has the attraction that these leave out. The error in a change was 1.2 eV, against 2.1 for predicting none. HSE06's thermodynamic levels in two silicate glasses failed against redox potentials in melts: under 80% of pairs were in order, and changes were worse than predicting none. A melt compensates each charge and these cells don't, and the errors follow the defect's charge, by about 1 eV for each unit.", "definitions": "A level is the Fermi level at which two relaxed charges are equal in energy, whatever barrier lies between them. A vertical level keeps the atoms of its first charge, and has no attraction between electron and hole. Each method's edges are its own highest filled and lowest empty levels of the same cell with nothing added. They can be tail states, and they and the film's own traps can lie on the miscoordinated atoms that a fast quench leaves. U is the level at which a charge gains an electron less that at which it loses one. It is given only at sites where every carrier is on or beside the defect, and the spin on the Zn changes in both steps with no bond between anions made or broken, so its mean needn't be the difference of the mean levels. A carrier counts as spread if under about half of it lies in a sphere of 15 atoms' volume. So small a cell can't hold a shallow, hydrogen-like state. A state with no unpaired electron is spin-restricted. Each method has its own state of each charge, which is the lowest that it found, except that one with a spread carrier has to be 0.7 eV lower to count, and one with a carrier trapped elsewhere 0.5 eV. Charges that weren't tried can be lower, as the film itself can trap further carriers. A bond is any contact within 0.45 Å of the covalent radii's sum that no third atom bridges at over 80°. Formation energies have the Fermi level at the method's own valence edge, and exchange atoms with hcp Zn. They leave out what the glass itself gained, where undoing the defect shows a gain. If the Zn held all the change, its formal valence would be the charge. An atom's spin or share is that in its Voronoi cell.", "charges_tried": ["+2", "+1", "0"], "site": "1 of 6", "place_angstrom": [5.52, 4.21, 10.22], "the_host_cells_atoms_by_number_of_bonds_in_r2scan": {"Hf": {"6": 14, "7": 14, "8": 8}, "O": {"2": 1, "3": 41, "4": 29, "5": 1}}, "structure_before_relaxing_made_from_the_r2scan_host": {"lattice_angstrom": [[10.566, 0.143, -0.157], [0.142, 10.863, -0.103], [-0.16, -0.101, 11.085]], "positions_angstrom": {"Hf1": [2.83, 9.88, 4.2], "Hf2": [1.1, 7.46, 5.82], "Hf3": [1.39, 3.92, 6.67], "Hf4": [3.85, 0.9, 6.82], "Hf5": [7.63, 8.93, 0.02], "Hf6": [0.51, 0.97, 2.54], "Hf7": [5.43, 5.91, 0.82], "Hf8": [6.88, 2.79, 9.57], "Hf9": [0.2, 3.37, 9.79], "Hf10": [7.76, 5.95, 9.0], "Hf11": [4.7, 8.28, 9.58], "Hf12": [6.27, 1.46, 5.02], "Hf13": [2.4, 4.17, 1.29], "Hf14": [4.3, 10.54, 1.34], "Hf15": [9.91, 8.02, 3.05], "Hf16": [9.15, 10.54, 5.29], "Hf17": [3.37, 2.3, 9.87], "Hf18": [4.66, 7.24, 6.59], "Hf19": [7.89, 0.35, 2.36], "Hf20": [9.37, 0.56, 10.02], "Hf21": [6.86, 10.21, 8.13], "Hf22": [10.09, 8.23, 8.78], "Hf23": [8.76, 3.55, 6.16], "Hf24": [6.33, 8.5, 3.11], "Hf25": [0.06, 4.59, 3.46], "Hf26": [2.98, 2.38, 4.25], "Hf27": [1.3, 10.69, 7.79], "Hf28": [5.25, 2.62, 1.64], "Hf29": [8.43, 3.65, 1.19], "Hf30": [0.07, 6.25, 0.44], "Hf31": [7.87, 7.48, 5.91], "Hf32": [2.57, 5.91, 9.0], "Hf33": [5.49, 4.24, 6.86], "Hf34": [1.37, 9.25, 11.39], "Hf35": [6.95, 5.21, 3.91], "Hf36": [3.57, 5.76, 3.68], "O37": [3.37, 9.23, 10.92], "O38": [9.57, 8.49, 5.09], "O39": [4.22, 0.54, 4.81], "O40": [8.63, 4.25, 3.15], "O41": [2.27, 2.12, 6.36], "O42": [9.65, 5.28, 9.69], "O43": [1.65, 5.54, 2.61], "O44": [7.63, 1.1, 8.89], "O45": [7.4, 4.0, 7.93], "O46": [3.64, 5.94, 1.58], "O47": [0.39, 12.24, 8.94], "O48": [6.81, 3.52, 5.24], "O49": [5.11, 5.43, 5.17], "O50": [10.19, 3.73, 7.6], "O51": [8.99, 2.66, 10.37], "O52": [10.46, 3.65, 5.08], "O53": [4.62, 2.68, 5.79], "O54": [3.1, 7.26, 5.18], "O55": [4.35, 1.15, 11.2], "O56": [5.33, 8.9, 7.7], "O57": [0.48, 11.11, 0.58], "O58": [2.15, -0.59, 2.12], "O59": [1.9, 2.61, -0.04], "O60": [2.14, 3.74, 8.69], "O61": [1.23, 8.68, 4.12], "O62": [7.28, 10.46, 4.15], "O63": [7.04, 4.73, 10.56], "O64": [3.84, 1.41, 2.5], "O65": [6.16, 7.8, 1.01], "O66": [2.97, 0.69, 8.67], "O67": [1.38, 2.88, 2.81], "O68": [6.01, 9.84, 10.01], "O69": [10.43, 4.32, 0.96], "O70": [8.49, 10.78, 0.35], "O71": [8.93, 7.05, 7.67], "O72": [0.64, 8.7, 7.35], "O73": [0.51, 8.13, 1.46], "O74": [8.61, 9.6, 9.19], "O75": [5.5, 6.5, 3.01], "O76": [8.98, 7.48, 10.52], "O77": [10.68, 6.4, 4.44], "O78": [6.57, 1.85, 3.04], "O79": [4.28, 3.85, 0.23], "O80": [2.4, 4.37, 4.91], "O81": [1.57, 5.08, 10.73], "O82": [3.95, 5.31, 7.51], "O83": [3.97, 3.81, 2.96], "O84": [7.83, 7.12, 3.82], "O85": [8.25, 5.44, 5.61], "O86": [5.99, 8.08, 5.23], "O87": [9.84, 10.76, 3.3], "O88": [0.06, 11.17, 6.43], "O89": [6.11, -0.6, 1.78], "O90": [9.62, 6.34, 2.04], "O91": [6.39, 6.3, 7.3], "O92": [4.21, 6.37, 10.19], "O93": [3.28, 7.69, 8.19], "O94": [6.61, 7.43, 9.67], "O95": [6.91, 2.36, 0.45], "O96": [5.85, 0.65, 6.95], "O97": [9.22, 1.97, 2.02], "O98": [1.09, 7.4, 10.07], "O99": [8.2, 1.56, 5.74], "O100": [6.47, 4.42, 1.95], "O101": [8.0, 9.49, 6.66], "O102": [0.52, 9.84, 9.56], "O103": [8.29, 8.94, 2.13], "O104": [1.32, 5.94, 7.26], "O105": [1.69, 0.76, 4.18], "O106": [2.78, 10.13, 6.31], "O107": [4.37, 9.18, 3.05], "O108": [5.03, 2.86, 8.65], "Zn109": [5.52, 4.21, 10.22]}}, "gap_in_hse06_ev": 5.63, "gap_in_r2scan_ev": 4.49, "levels": [{"charges": "+2/+1", "above_valence_edge_in_hse06_ev": 4.3, "below_conduction_edge_in_hse06_ev": 1.33, "above_valence_edge_in_r2scan_ev": 3.45}, {"charges": "+1/0", "above_valence_edge_in_hse06_ev": 3.25, "below_conduction_edge_in_hse06_ev": 2.38, "above_valence_edge_in_r2scan_ev": 2.45}, {"charges": "+2/0", "above_valence_edge_in_hse06_ev": 3.78, "below_conduction_edge_in_hse06_ev": 1.86, "above_valence_edge_in_r2scan_ev": 2.95}], "vertical_levels": [{"from_charge": "+1", "to_charge": "+2", "above_valence_edge_in_hse06_ev": 2.3, "below_conduction_edge_in_hse06_ev": 3.33}, {"from_charge": "+1", "to_charge": "0", "above_valence_edge_in_hse06_ev": 4.55, "below_conduction_edge_in_hse06_ev": 1.08}, {"from_charge": "0", "to_charge": "+1", "above_valence_edge_in_hse06_ev": 2.01, "below_conduction_edge_in_hse06_ev": 3.62}], "u_by_charge_in_hse06_ev": {"+1": -1.05}, "states_in_hse06": [{"charge": "+2", "unpaired_electrons": 0, "lowest_of_the_charges_tried_at_fermi_levels": "below 3.78 eV", "formation_energy_in_r2scan_ev": -2.84, "correction_included_in_hse06_ev": 0.68, "bonds_of_the_added_Zn": "O at 1.97, O at 1.97, O at 2.01, O at 2.04, O at 2.16 Å", "unpaired_electrons_tried_in_either_method": [0], "starts": {"HSE06": 1, "r²SCAN": 7}, "largest_force_ev_per_angstrom": 0.025, "relaxed_positions_of_atoms_that_moved_over_0.15_angstrom": {"Hf7": [5.4, 6.0, 0.96], "Hf32": [2.37, 6.02, 8.99], "Hf33": [5.56, 4.23, 6.71], "O42": [9.48, 5.18, 9.78], "O63": [6.63, 4.84, 10.29], "O82": [4.1, 5.28, 7.69], "Zn109": [4.83, 4.74, 9.48]}}, {"charge": "+1", "unpaired_electrons": 1, "carriers": "on or beside the defect", "formation_energy_in_r2scan_ev": 0.61, "correction_included_in_hse06_ev": 0.26, "bonds_of_the_added_Zn": "O at 1.95, O at 2.05, O at 2.15, O at 2.28, Hf at 3.03 Å", "atoms_with_most_spin": [{"atom": "Zn109", "spin": 0.35}, {"atom": "O63", "spin": 0.12, "from_the_added_atom_angstrom": 2.7, "bonds": "Hf at 2.09, Hf at 2.17, Hf at 2.20 Å"}], "unpaired_electrons_tried_in_either_method": [1], "starts": {"HSE06": 1, "r²SCAN": 16}, "largest_force_ev_per_angstrom": 0.018, "relaxed_positions_of_atoms_that_moved_over_0.15_angstrom": {"Hf7": [5.38, 6.01, 1.0], "Hf32": [2.36, 6.0, 9.0], "O63": [7.38, 4.66, 10.63], "Zn109": [4.96, 4.84, 9.41]}}, {"charge": "0", "unpaired_electrons": 0, "carriers": "on or beside the defect", "lowest_of_the_charges_tried_at_fermi_levels": "above 3.78 eV", "formation_energy_in_r2scan_ev": 3.06, "bonds_of_the_added_Zn": "O at 1.95, O at 2.08, Hf at 2.82, Hf at 2.84 Å", "unpaired_electrons_tried_in_either_method": [0, 2], "starts": {"HSE06": 1, "r²SCAN": 18}, "largest_force_ev_per_angstrom": 0.032, "relaxed_positions_of_atoms_that_moved_over_0.15_angstrom": {"Hf7": [5.37, 5.99, 0.99], "Hf32": [2.37, 5.99, 9.01], "O42": [9.8, 5.32, 9.56], "O45": [7.55, 3.91, 7.83], "O63": [7.55, 4.7, 10.69], "O92": [4.08, 6.4, 10.28], "O108": [4.97, 2.55, 8.56], "Zn109": [5.1, 5.04, 9.33]}}]}